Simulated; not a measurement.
{"formula": "RbCuPdSe5", "space_group": "P2_1/m", "property": "electric field gradients and quadrupole couplings", "method": {"name": "r²SCAN", "program": "dft", "known_error": "In our tests on 74 crystals, 83 quadrupole couplings of various elements lay typically 10% from the measured ones, and within 25% four times in five, though small ones can be far off."}, "notes": ["The gradients are for atoms at rest. Vzz is the tensor's principal value of largest size. A coupling is the size of eQVzz/h, for the isotope's tabulated quadrupole moment Q (Stone, IAEA, INDC(NDS)-0833, 2021). A site's number counts its element's sites in the structure's order.", "The remaining notes are on the crystal's structure and ground state.", "r²SCAN puts Cu's and Ag's filled d levels too high, so such a compound's gap is typically 0.6 to 1.1 eV too narrow, and can close."], "caution": "Some of these results are doubtful; see the notes after them.", "structure": {"cell": {"a": 6.32, "b": 7.33, "c": 9.17, "beta": 102.49}, "sites": [["Rb", "2e", 0.2376, 0.25, 0.4496], ["Cu", "2e", 0.3942, 0.25, 0.8918], ["Pd", "2a", 0, 0, 0], ["Se", "2e", 0.5389, 0.25, 0.1538], ["Se", "2e", 0.7745, 0.25, 0.8645], ["Se", "2e", 0.788, 0.25, 0.6102], ["Se", "4f", 0.1937, 0.5094, 0.792]], "relaxed_in": "r²SCAN", "starting_structure": "a measured one from the Crystallography Open Database"}, "values": {"sites": {"Rb": {"Vzz_1e21_V_per_m2": -1.63, "asymmetry": 0.82, "isotope": "87Rb", "quadrupole_coupling_size_MHz": 5.26, "highest_NQR_line_MHz": 2.91}, "Cu": {"Vzz_1e21_V_per_m2": 3.31, "asymmetry": 0.06, "Vzz_axis": "at 80° to its shortest bond (to Se)", "isotope": "63Cu", "quadrupole_coupling_size_MHz": 17.6, "highest_NQR_line_MHz": 8.8}, "Pd": {"Vzz_1e21_V_per_m2": null}, "Se1": {"Vzz_1e21_V_per_m2": -44.0, "asymmetry": 0.33}, "Se2": {"Vzz_1e21_V_per_m2": 30.9, "asymmetry": 0.12}, "Se3": {"Vzz_1e21_V_per_m2": 56.8, "asymmetry": 0.05}, "Se4": {"Vzz_1e21_V_per_m2": 48.7, "asymmetry": 0.37}}}, "ground_state": {"method": "r²SCAN", "program": "dft", "energy_above_hull_meV_per_atom": 0, "magnetic_order": "none"}, "notes_on_the_results": {"notes": ["In 10²¹ V/m², Vzz comes out as −6.3 (asymmetry 0.60) at Pd. That isn't given as a value, since it's what is left of large parts that cancel, on which our codes have disagreed.", "By Löwdin's projections, Cu's d orbitals hold 9.76 electrons, and dxy + dx²−y² − (dxz + dyz)/2 − dz² is −0.03, with z along the axis of Vzz. These counts move charge from anions to cations, so they compare only between sites with like neighbours, and to about 0.03 electron. A positive imbalance makes Vzz more positive, but uneven p orbitals, which aren't counted, often outweigh it.", "Where the asymmetry is near 1, Vzz's sign and axis say little."]}, "run_times": {"this_property": ["r²SCAN single point with electric field gradients (16 atoms, 90 k-points): 16 s on 16 vCPUs (AMD EPYC).", "r²SCAN single point (16 atoms, 90 k-points): 19 s on 16 vCPUs (AMD EPYC).", "Together these used 9.3 vCPU-minutes."]}}